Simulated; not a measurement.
{"formula": "Zr7Ta", "space_group": "Fm-3m", "property": "relaxed structure and formation energy", "method": {"name": "r²SCAN", "program": "dft", "known_error": "On alloys and other crystals with few anions or none in our tests, it missed measured formation enthalpies by 0.05 eV per atom and volumes by 1.5% on average. Its competing phases and elements may have used any of our builds. Put on one zero, their energies agreed within 0.13 meV per atom in nine of ten, but about one magnetic run in fifty ended in another state."}, "notes": ["A learned potential took the relaxation's first steps, and DFT finished it. No distortion of lower symmetry was looked for, except any that an order of spins or orbitals brings, so the crystal may be unstable against one.", "The values with spin–orbit coupling rest on a further run, with no atom moved. All the others leave it out.", "The hull is built from a list of measured and predicted phases of these elements, in the same method. Most of those were relaxed by a learned potential and then loosely by DFT, which in a few left the potential's cell as it was.", "In our tests the cohesive energies of 22 transition metals missed by 0.4 eV per atom on average, and a compound carries its elements' errors in proportion.", "The states at the Fermi level are averaged over about 0.1 eV.", "A label such as Zr1 counts that element's sites, in the structure's order.", "The formation energy is relative to ω-Zr (lower in r²SCAN than its usual form) and bcc Ta.", "Our list of phases has no other structure of this formula, so none was compared."], "structure": {"cell": {"a": 8.965}, "sites": [["Zr", "4a", 0, 0, 0], ["Zr", "24d", 0, 0.25, 0.25], ["Ta", "4b", 0.5, 0.5, 0.5]], "relaxed_in": "r²SCAN", "before_relaxation": {"source": "a calculated one from the Alexandria database", "space_group": "Fm-3m", "cell": {"a": 8.97}, "sites": [["Zr", "4a", 0, 0, 0], ["Zr", "24d", 0, 0.25, 0.25], ["Ta", "4b", 0.5, 0.5, 0.5]]}}, "values": {"formation_energy_eV_per_atom": 0.136, "energy_above_hull_meV_per_atom": 137, "cohesive_energy_eV_per_atom": 5.84, "band_gap_eV": 0.0, "states_at_fermi_level_per_eV_per_atom": 1.33, "unenhanced_sommerfeld_coefficient_mJ_per_K2_per_mol_of_atoms": 3.15, "density_g_per_cm3": 7.56, "volume_Å3_per_atom": 22.52, "magnetic_order": "none", "formation_energy_with_spin_orbit_eV_per_atom": 0.134, "band_gap_with_spin_orbit_eV": 0.0, "states_at_fermi_level_with_spin_orbit_per_eV_per_atom": 1.34, "dimensions_of_bonding": 3, "is_polar": false, "nearest_neighbours_Å": {"Zr–Ta": 3.17, "Zr–Zr": 3.17}, "neighbours": {"Zr1": "12 Zr at 3.17 Å [cuboctahedron]", "Zr2": "10 Zr at 3.17 Å and 2 Ta at 3.17 Å [cuboctahedron]", "Ta": "12 Zr at 3.17 Å [cuboctahedron]"}, "lowest_mixture_of_other_formulas": [{"formula": "Zr", "share_of_atoms": 0.875}, {"formula": "Ta", "space_group": "P-42_1m", "share_of_atoms": 0.125, "formation_energy_eV_per_atom": -0.01, "lies_below_the_elements_reference": true, "structure_is_from": "the Materials Project"}], "energy_above_that_mixture_meV_per_atom": 137}, "notes_on_the_results": {"notes": ["No lower state came from starting with parallel or opposed spins."]}, "run_times": {"relaxation_and_ground_state": ["The learned potential PET-MAD, first guess at the structure, which DFT may not use (8 atoms): 11 s on 4 vCPUs (AMD EPYC).", "r²SCAN single point, 17 runs: from 5 s (8 atoms, 6×6×6 k-mesh, light settings) to 68 s (16 atoms, 108 k-points, spin-polarised, light settings) on 4 vCPUs (Intel Xeon), summing to 4.9 min.", "r²SCAN relaxation (8 atoms, 6×6×6 k-mesh, 5 steps): 15 s on 4 vCPUs (Intel Xeon).", "r²SCAN single point with band energies (8 atoms, 6×6×6 k-mesh, bands at 68 k-points): 19 s on 4 vCPUs (Intel Xeon).", "r²SCAN single point with density of states (8 atoms, 5×5×5 k-mesh, 10×10×10 k-mesh for the density of states): 11 s on 4 vCPUs (Intel Xeon).", "r²SCAN+SOC single point with density of states (8 atoms, 5×5×5 k-mesh, 10×10×10 k-mesh for the density of states): 16 s on 16 vCPUs (Intel Xeon).", "Together these used 28 vCPU-minutes."]}}